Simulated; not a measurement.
{"formula": "HoHO", "space_group": "F-43m", "property": "Pockels effect", "method": {"name": "r²SCAN perturbation theory for χ⁽²⁾, the Raman tensors, the Born charges and the vibrations at Γ, in a clamped cell at 0 K and at low optical frequency", "program": "Our DFT code, with our own scripts for combining those by Veithen, Gonze and Ghosez's formula", "known_error": "In our tests on ten bulk crystals with gaps over 1.5 eV in r²SCAN, a main entry was typically 16% from the measured one and 0.6 to 1.3 times it, but three or four times off against films of AlN and GaN, and other entries were rougher."}, "notes": ["r is in Voigt's notation, with x, y and z along a, b and c. Symmetry gives the entries that aren't listed, and all change sign in the inverted crystal.", "Each largest value is over all polarisations of the light and directions of the field. The field's sense, which isn't given, is the one that makes r positive, and its parts' signs follow that.", "A field E changes the refractive index n by −n³rE/2.", "A direction in square brackets is a lattice vector's.", "The tests that give the known error had no compound of Ho.", "The remaining notes are on the crystal's structure and ground state.", "Ho is calculated as trivalent, with its 4f electrons held in the core, so their moment and levels are left out. Its PAW file is pslibrary's, regenerated with an added f projector that was set by agreement with VASP.", "The gap in r²SCAN is usually too narrow, but the 4f levels that are left out, above all Pr's and Tb's, can really lie inside a wide gap, and make the real one narrower still."], "structure": {"cell": {"a": 5.232}, "sites": [["Ho", "4a", 0, 0, 0], ["O", "4c", 0.25, 0.25, 0.25], ["H", "4d", 0.75, 0.75, 0.75]], "relaxed_in": "r²SCAN", "starting_structure": "a calculated one from the Open Quantum Materials Database"}, "values": {"largest_r_pm_per_V": 3.1, "largest_n3r_pm_per_V": 28.9, "largest_n3r_over_the_permittivity_along_the_field_pm_per_V": 1.97, "of_the_largest_r": {"light_polarised": "along [111]", "field": "along [111]", "electrons_part_pm_per_V": 1.02, "ions_part_pm_per_V": 2.08, "clamped_permittivity_along_the_field": 14.7, "vibrations_that_give_most": [{"frequency_cm-1": 336, "part_pm_per_V": 2.58, "kinetic_energy": "88% on O"}, {"frequency_cm-1": 1119, "part_pm_per_V": -0.49, "kinetic_energy": "97% on H"}]}, "r_pm_per_V": {"r41": -2.68}, "electrons_parts_pm_per_V": {"r41": -0.88}, "ions_parts_pm_per_V": {"r41": -1.8}, "refractive_index": 2.104}, "ground_state": {"method": "r²SCAN", "program": "our DFT code", "energy_above_hull_meV_per_atom": 0, "magnetic_order_without_4f_moments": "none"}, "notes_on_the_results": {"notes": ["The electrons' response keeps r²SCAN's own gap, which is about 4.5 eV on its k-mesh, though a mesh can miss the band edges. The cell is clamped, as above its acoustic resonances, so the part that a piezoelectric strain adds is left out.", "The product n³r is largest for about the same light and field as r.", "The ratio of n³r to the clamped permittivity along the field is largest for about the same light and field as r."]}, "run_times": {"this_property": ["Our DFT code, r²SCAN DFPT Raman tensors and χ⁽²⁾ with their ground state (3 atoms, 5×5×5 k-mesh, 10×10×10 k-mesh for the field's response in a reduced basis): 65 s on 16 vCPUs (AMD EPYC).", "Our DFT code, r²SCAN DFPT Γ-point phonons, permittivity and Born charges with their ground state (3 atoms, 6×6×6 k-mesh, 6×6×6 k-mesh for the field's response in a reduced basis, 10×10×10 k-mesh for the sum of the electric susceptibility): 23 s on 4 vCPUs (AMD EPYC).", "Together these used 19 vCPU-minutes."]}}